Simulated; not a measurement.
{"formula": "La4Os6O19", "space_group": "I23", "property": "orbital make-up of the electronic states", "method": {"name": "r²SCAN, with Löwdin's projections of the states", "program": "our DFT code", "known_error": "In our tests on 61 crystals, our DFT code and VASP agreed within 0.05 eV on a centre and 1 point on a share nine times in ten, but another choice of orbitals often changes a share by 10 to 60% of itself, and typically moves a centre by 0.1 eV, or by 0.3 for an early metal's d and 0.7 for a metal's p."}, "notes": ["Our DFT code projects the states on free atoms' orbitals, made orthogonal by Löwdin's method, and our own script averages over energy, so counts and shares are approximate.", "A shell's centre is the mean energy of the middle 80% of its filled states, over all its element's atoms, and its marks are the means around their 10% and 90% points. Its count includes its share of the bonds, so a formally empty shell has one too.", "What a shell has below the lowest energy that is counted, as in the 2s bands of N, O and F, is left out, so its count can be short.", "Energies are from the Fermi level, and states are counted down to −12 eV. A shell may have gaps between its marks, so its centre is a mean and needn't be a level. Weight in a distant band can pull a mark far out, and the centre too.", "Densities of states are of both spins, and are converged to about 5%, except beside narrow peaks and in dips. Those at the Fermi level are averaged over about 0.1 eV, so beside a steep edge they take in its tail.", "The rest of the states lies in shells that aren't named, such as most elements' outer s, or in no orbital, as between the atoms. Most metals' empty p shells aren't projected on, so their neighbours' counts and shares take in part of that weight.", "The d shell of La is wide enough to take in part of the neighbours' states, so its weight in the filled states and at the Fermi level can be too high.", "The f shell of La is empty in the free atom, so its count is mixed in from other states, and its weight in the filled states and at the Fermi level depends much on the projection.", "These states are calculated without spin–orbit coupling, which would split Os 5d.", "The remaining notes are on the crystal's structure and ground state.", "Without a U, r²SCAN can turn an insulating oxide or halide with moments into a metal.", "The magnetic orders were compared without spin–orbit coupling, which is strong on Os, and can change which is lowest.", "r²SCAN can give a metal moments that are too large, or that the real one lacks, and can choose the wrong order."], "caution": "The crystal's structure or ground state is in some doubt; see the notes after the results.", "structure": {"cell": {"a": 9.048}, "sites": [["La", "8c", 0.1594, 0.1594, 0.1594], ["Os", "12e", 0.3649, 0.5, 0], ["O", "2a", 0, 0, 0], ["O", "12d", 0.3237, 0, 0], ["O", "24f", 0.0226, 0.3441, 0.7169]], "relaxed_in": "r²SCAN", "starting_structure": "a measured one from the Crystallography Open Database"}, "values": {"filled_shells": {"La 5d": {"electrons_per_atom": 1.0, "centre_eV": -4.94, "lower_mark_eV": -7.9, "upper_mark_eV": -2.1}, "La 4f": {"electrons_per_atom": 0.2, "centre_eV": -3.77, "lower_mark_eV": -6.7, "upper_mark_eV": -1.2}, "Os 5d": {"electrons_per_atom": 5.5, "centre_eV": -4.86, "lower_mark_eV": -8.2, "upper_mark_eV": -0.7}, "O 2p": {"electrons_per_atom": 4.8, "centre_eV": -4.97, "lower_mark_eV": -7.9, "upper_mark_eV": -2.5}}, "states_at_the_fermi_level_per_eV_per_atom": 0.03, "mean_states_per_eV_per_atom_in_ranges_from_the_fermi_level": {"−1.5 to 0 eV": 0.28, "−0.3 to 0 eV": 0.18, "0 to 0.3 eV": null, "0 to 1.5 eV": 0.32}, "shares_at_the_fermi_level_percent": {"Os 5d": 67, "O 2p": 27, "La 5d": 2, "La 4f": 1, "the rest": 2}, "states_at_the_fermi_level_per_eV_per_atom_of_its_element": {"La 5d": 0.005, "La 4f": 0.002, "Os 5d": 0.097, "O 2p": 0.012}}, "ground_state": {"method": "r²SCAN", "program": "our DFT code", "energy_above_hull_meV_per_atom": 0, "magnetic_order": "ferrimagnetic"}, "notes_on_the_results": {"notes": ["No mean is given from 0 to 0.3 eV, since so many states lie near the range's far end that the table's steps of 0.05 eV, with a slight error in the Fermi level, could change it by over a tenth.", "Within 1.5 eV of the Fermi level the density of states, per eV and atom and averaged over about 0.1 eV, is highest (0.52) at +0.75 eV. It stays above half of that from +0.23 to +1.33 eV. Within 1.5 eV of the Fermi level it is lowest (0.030) at the Fermi level.", "The remaining notes are on the crystal's structure and ground state.", "In its magnetic order, a distortion shifts atoms by up to 0.01 Å, which is averaged out in the structure that is given."]}, "run_times": {"this_property": ["Our DFT code, r²SCAN single point with density of states (29 atoms, 6×6×6 k-mesh, 11×11×11 k-mesh for the density of states, spin-polarised): 7.8 min on 16 vCPUs (AMD EPYC)."]}}